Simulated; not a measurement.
{"formula": "MoPt3Si4", "space_group": "Pnma", "property": "orbital make-up of the electronic states", "method": {"name": "r²SCAN, with Löwdin's projections of the states", "program": "our DFT code", "known_error": "In our tests on 61 crystals, our DFT code and VASP agreed within 0.05 eV on a centre and 1 point on a share nine times in ten, but another choice of orbitals often changes a share by 10 to 60% of itself, and typically moves a centre by 0.1 eV, or by 0.3 for an early metal's d and 0.7 for a metal's p."}, "notes": ["Our DFT code projects the states on free atoms' orbitals, made orthogonal by Löwdin's method, and our own script averages over energy, so counts and shares are approximate.", "A shell's centre is the mean energy of the middle 80% of its filled states, over all its element's atoms, and its marks are the means around their 10% and 90% points. Its count includes its share of the bonds, so a formally empty shell has one too.", "Energies are from the Fermi level, and states are counted down to −12 eV, or −17 for Mo 4d and Si 3p. A shell may have gaps between its marks, so its centre is a mean and needn't be a level. Weight in a distant band can pull a mark far out, and the centre too.", "Densities of states are of both spins, and are converged to about 5%, except beside narrow peaks and in dips. Those at the Fermi level are averaged over about 0.1 eV, so beside a steep edge they take in its tail.", "The rest of the states lies in shells that aren't named, such as most elements' outer s, or in no orbital, as between the atoms. Most metals' empty p shells aren't projected on, so their neighbours' counts and shares take in part of that weight.", "These states are calculated without spin–orbit coupling, which would split Pt 5d."], "values": {"filled_shells": {"Mo 4d": {"electrons_per_atom": 5.6, "centre_eV": -3.1, "lower_mark_eV": -7.0, "upper_mark_eV": -1.1}, "Pt 5d": {"electrons_per_atom": 8.9, "centre_eV": -4.89, "lower_mark_eV": -7.5, "upper_mark_eV": -2.5}, "Si 3p": {"electrons_per_atom": 2.7, "centre_eV": -4.87, "lower_mark_eV": -8.9, "upper_mark_eV": -1.6}}, "states_at_the_fermi_level_per_eV_per_atom": 0.2, "mean_states_per_eV_per_atom_in_ranges_from_the_fermi_level": {"−1.5 to 0 eV": 0.26, "−0.3 to 0 eV": 0.21, "0 to 0.3 eV": 0.2, "0 to 1.5 eV": 0.32}, "shares_at_the_fermi_level_percent": {"Si 3p": 31, "Mo 4d": 28, "Pt 5d": 27, "the rest": 14}, "states_at_the_fermi_level_per_eV_per_atom_of_its_element": {"Mo 4d": 0.45, "Pt 5d": 0.14, "Si 3p": 0.12}}, "structure": {"cell": {"a": 5.531, "b": 3.499, "c": 24.442}, "sites": [["Mo", "4c", 0.0042, 0.25, 0.2102], ["Pt", "4c", 0.496, 0.25, 0.5484], ["Pt", "4c", 0.5025, 0.25, 0.1694], ["Pt", "4c", 0.496, 0.25, 0.9258], ["Si", "4c", 0.1597, 0.25, 0.1097], ["Si", "4c", 0.1802, 0.25, 0.8542], ["Si", "4c", 0.1793, 0.25, 0.4806], ["Si", "4c", 0.168, 0.25, 0.7256]], "relaxed_in": "r²SCAN", "starting_structure": "a measured one from the Crystallography Open Database"}, "ground_state": {"method": "r²SCAN", "program": "our DFT code", "energy_above_hull_meV_per_atom": 0, "magnetic_order": "none"}, "notes_on_the_results": {"notes": ["Within 1.5 eV of the Fermi level the density of states, per eV and atom and averaged over about 0.1 eV, is highest (0.54) at −1.45 eV. Within 1.5 eV of the Fermi level it is lowest (0.17) at −0.65 eV."]}, "run_times": {"this_property": ["Our DFT code, r²SCAN single point with density of states (32 atoms, 210 k-points, 684-point k-mesh for the density of states): 2.0 min on 16 vCPUs (AMD EPYC)."]}}